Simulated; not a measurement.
{"material": "amorphous SiO₂/largely crystalline HfO₂ with an oxide layer of 75% Al and 25% Y", "family": "dipole layers between amorphous silica and largely crystalline hafnia", "design": {"dopant": "Al", "codopant": "Y", "share": 25}, "added_cations_1e14_per_cm2": {"Al": 5.44, "Y": 1.81}, "method": "Learned potentials made this structure. NEP89 quenched the two films, and PET-MAD relaxed them, and then, with every mass set to 25 u, melted the middle of the stack at 5000 K, held it at 3200 K for 4.5 ps, cooled it to 1400 K in 9 ps and then to 100 K, and relaxed it. r²SCAN at 500 eV (PAW, Γ point, dipole correction) then relaxed it for up to 12 steps, towards 0.12 eV/Å. Atoms tagged 0 stayed where the potentials put them, and those tagged 2 moved as one body. The undoped stacks' and crystalline oxides' values were calculated beforehand in the DFT code, with the same PAW files. A threshold shift is the vacuum step of a blank, which is the same stack with a layer of HfO₂, less this stack's.", "check_against_measurements": "This method missed its check: for six elements, differences between mean shifts were 0.32 V off, where 0.25 was allowed and predicting no change gives 0.44. That supports a large change's direction, and not its size. The other quantities are unchecked. Measured with Al alone, in other stacks: +40 mV for each 10¹⁴/cm² (Suarez-Segovia et al., IEEE Electron Device Letters), and +0.12 V for 0.56 nm of its oxide (Zheng et al., IEEE Transactions on Electron Devices, 2022). Measured with Y alone, in other stacks: −0.14 V for 0.1 nm of its oxide, and −0.22 V for 0.7 nm (Zheng et al., IEEE Transactions on Electron Devices, 2022).", "limits": "There is no silicon channel, gate metal or fixed charge, and the layer was put at the interface by hand. The potentials have no explicit long-range electrostatics. PET-MAD's energies favour large dipoles more than r²SCAN's do, so it probably exaggerates differences between layers. The slab's free faces can set its gap. The melt's height is fixed by an assumed volume for each oxide, which the added thickness mostly repeats.", "note": "This is one small glass. Its step scatters from glass to glass by 0.6 to 1.2 V, depending on the layer, so only the mean of many is a prediction. A state's shares are as the DFT code divides it among the atoms, and another division would give other shares.", "zero_of_the_shifts": "The blank only adds HfO₂ to HfO₂, which should shift nothing, yet its vacuum step lies 0.26 ± 0.05 V from that of the stack with no layer, for an unknown cause. So the zero of these shifts is unsure by about that much, and those from the blank were mostly more negative than the measured ones. This layer's mean shift is negative from the blank and positive from the stack with no layer, so the calculation doesn't show which way it moves a threshold.", "threshold_shift_of_all_cells_V": {"mean": -0.074, "standard_error": 0.081, "cells": 128, "mean_from_the_stack_with_no_layer": 0.19}, "r2SCAN": {"vacuum_step_hafnia_less_silica_eV": -1.253, "slab_gap_eV": 4.322, "highest_filled_state_shares": {"O": 0.95, "Si": 0.01, "Hf": 0.02, "Y": 0.0, "Al": 0.01}, "lowest_empty_state_shares": {"O": 0.39, "Si": 0.0, "Hf": 0.61, "Y": 0.0, "Al": 0.0}, "threshold_shift_V": 0.236, "largest_force_left_eV_per_angstrom": 0.069, "dopants": {"Al": {"effective_coordination_number": 3.84, "oxygen_bond_angstrom": 1.761, "share_of_its_oxygens_on_Si": 0.63, "share_of_its_oxygens_on_Hf": 0.37}, "Y": {"effective_coordination_number": 5.4, "oxygen_bond_angstrom": 2.266, "share_of_its_oxygens_on_Si": 0.4, "share_of_its_oxygens_on_Hf": 0.6}}, "Si_O_Si_bridges": 40, "oxygens_on_one_Si": 16, "O_O_bonds": 0}, "structure_from_the_learned_potentials": {"cell_angstrom": [10.5, 10.5, 29.0], "elements": "O Si O O O Si Si Si Si O O Si O O O O Si O O O O O O Si O Si O O O O O Si O O O O Si O O Si O O Si O Si Si O O O Si Si Si Si O Si Si O Si O O O Si Si O O O O O O O O O O Hf O O O Hf Hf Hf O O O Hf O O O O Hf Hf Hf Hf O Hf Hf O O O O O Hf Hf O O O Hf Hf Hf O O O O O O O Hf O O O O O O O Hf O O Hf Hf Hf O O Hf O O O O Hf O O O O O O Hf O Y Al O Al O O O O Al O O O O O Al Y Al Al O", "tags": "10011101111111000001100011010111011110101011100001010001110100000111000122221112212121111111212211222121222122221112111221121212211122112211221211111111111111111111", "positions_angstrom": [[4.092, 0.316, 12.026], [4.524, 10.298, 6.06], [1.972, 4.996, 6.606], [3.011, 0.04, 9.713], [2.709, 2.322, 10.88], [4.542, 5.867, 11.6], [3.104, 3.962, 7.176], [9.242, 0.121, 13.782], [5.413, 9.968, 11.64], [1.412, 0.287, 11.858], [0.821, 8.651, 10.576], [3.374, 3.817, 15.187], [0.026, 2.92, 9.779], [9.091, 4.369, 11.468], [4.598, 0.019, 7.698], [3.506, 0.895, 5.396], [0.924, 6.164, 7.071], [7.426, 4.479, 6.453], [9.435, 8.549, 8.77], [9.184, 9.476, 16.659], [6.683, 0.441, 11.6], [1.912, 10.171, 7.001], [0.801, 6.593, 8.64], [9.848, 1.529, 6.404], [6.529, 7.294, 14.947], [0.784, 9.296, 12.081], [3.828, 8.836, 5.835], [7.931, 2.413, 10.383], [4.62, 3.964, 6.509], [2.048, 3.699, 16.187], [5.62, 6.298, 12.745], [10.474, 7.628, 9.655], [3.237, 8.404, 8.354], [8.846, 3.874, 16.12], [4.053, 7.808, 14.633], [1.347, 8.64, 15.924], [2.795, 0.751, 11.143], [7.57, 10.186, 7.653], [8.97, 1.239, 12.588], [2.565, 8.672, 6.88], [2.764, 3.987, 13.717], [9.697, 3.078, 6.81], [10.236, 5.454, 11.771], [5.651, 8.877, 12.804], [5.511, 7.59, 13.765], [2.15, 1.126, 6.279], [9.974, 0.565, 7.717], [9.91, 5.659, 6.687], [6.497, 2.114, 7.04], [4.778, 4.799, 9.495], [7.138, 0.727, 6.469], [8.12, 1.026, 11.202], [8.919, 4.444, 7.158], [8.658, 4.427, 8.777], [4.135, 9.626, 8.982], [9.05, 3.528, 10.069], [5.241, 9.31, 10.128], [0.218, 9.826, 16.213], [6.092, 4.233, 8.655], [4.49, 5.035, 15.553], [2.488, 2.455, 7.175], [8.942, 10.105, 8.535], [6.124, 3.7, 7.112], [1.508, 7.546, 6.397], [8.492, 1.073, 5.624], [9.807, 6.691, 10.816], [8.8, 0.065, 10.083], [1.735, 8.482, 13.068], [3.309, 4.565, 8.641], [6.03, 0.002, 5.524], [0.724, 1.404, 5.547], [4.86, 6.363, 10.018], [3.661, 2.799, 21.786], [5.411, 3.915, 22.067], [0.165, 5.326, 21.585], [5.405, 5.286, 23.536], [1.909, 4.213, 19.902], [7.35, 0.274, 19.454], [7.023, 5.404, 19.475], [7.164, 1.332, 23.176], [7.162, 0.076, 21.595], [3.07, 10.431, 14.91], [1.91, 0.036, 23.548], [5.397, 2.513, 17.634], [7.159, 8.05, 21.778], [5.463, 9.438, 19.942], [1.916, 9.444, 19.911], [0.849, 10.123, 17.724], [1.971, 8.292, 18.191], [3.638, 0.354, 19.45], [0.156, 5.802, 19.504], [1.928, 3.031, 18.165], [3.65, 5.326, 21.585], [8.93, 3.063, 17.995], [8.915, 3.914, 22.07], [8.908, 5.289, 23.537], [1.971, 1.526, 19.708], [3.407, 1.473, 17.606], [8.917, 0.037, 23.547], [5.412, 0.037, 23.55], [5.409, 9.167, 22.077], [3.704, 5.397, 19.5], [3.658, 0.075, 21.593], [2.027, 6.193, 14.996], [0.164, 2.799, 21.788], [3.655, 6.577, 23.171], [1.912, 3.917, 22.074], [0.163, 0.513, 19.483], [0.163, 0.077, 21.589], [0.158, 8.051, 21.78], [5.415, 2.479, 23.596], [1.904, 7.73, 23.6], [8.806, 4.191, 19.767], [5.262, 6.736, 19.703], [6.828, 4.033, 17.831], [3.663, 1.33, 23.176], [3.869, 3.929, 18.115], [8.729, 6.667, 19.536], [3.644, 6.979, 17.466], [1.914, 2.479, 23.604], [5.41, 7.727, 23.598], [5.424, 4.231, 20.054], [8.894, 1.534, 19.751], [7.157, 6.58, 23.166], [0.159, 7.421, 18.158], [7.154, 5.325, 21.581], [5.34, 8.18, 18.334], [8.91, 9.167, 22.073], [0.164, 1.328, 23.177], [9.808, 9.396, 12.822], [2.07, 6.721, 19.552], [8.668, 7.843, 17.824], [7.166, 2.8, 21.783], [8.905, 7.729, 23.597], [8.963, 9.478, 19.736], [0.26, 4.58, 17.936], [1.908, 9.167, 22.074], [3.657, 8.05, 21.786], [5.47, 1.422, 19.302], [3.741, 9.422, 18.007], [1.908, 5.287, 23.547], [8.913, 2.48, 23.603], [7.655, 1.437, 17.567], [0.158, 6.581, 23.17], [8.987, 6.58, 16.3], [7.142, 5.463, 15.946], [7.369, 0.074, 16.353], [3.157, 6.332, 12.207], [3.977, 0.873, 15.923], [4.377, 2.573, 15.524], [7.895, 0.043, 14.669], [5.644, 0.663, 16.427], [0.116, 5.656, 13.346], [2.013, 5.53, 13.24], [10.492, 0.297, 14.911], [6.815, 6.736, 17.768], [1.22, 4.848, 11.362], [7.006, 9.348, 17.8], [4.66, 4.282, 11.055], [3.566, 6.489, 15.755], [0.114, 5.195, 15.735], [1.492, 3.39, 10.505], [2.528, 8.87, 14.527], [0.14, 2.009, 17.966]]}, "structure_after_r2SCAN": {"cell_angstrom": [10.5, 10.5, 29.0], "elements": "O Si O O O Si Si Si Si O O Si O O O O Si O O O O O O Si O Si O O O O O Si O O O O Si O O Si O O Si O Si Si O O O Si Si Si Si O Si Si O Si O O O Si Si O O O O O O O O O O Hf O O O Hf Hf Hf O O O Hf O O O O Hf Hf Hf Hf O Hf Hf O O O O O Hf Hf O O O Hf Hf Hf O O O O O O O Hf O O O O O O O Hf O O Hf Hf Hf O O Hf O O O O Hf O O O O O O Hf O Y Al O Al O O O O Al O O O O O Al Y Al Al O", "tags": "10011101111111000001100011010111011110101011100001010001110100000111000122221112212121111111212211222121222122221112111221121212211122112211221211111111111111111111", "positions_angstrom": [[4.168, 0.536, 11.896], [4.524, 10.298, 6.06], [1.972, 4.996, 6.606], [3.024, 0.082, 9.651], [2.862, 2.483, 10.639], [4.722, 6.089, 11.448], [3.104, 3.962, 7.176], [9.45, 0.189, 13.567], [5.493, 10.192, 11.543], [1.47, 0.475, 11.695], [0.931, 8.753, 10.392], [3.645, 3.876, 14.831], [0.326, 3.208, 9.525], [9.36, 4.363, 11.398], [4.598, 0.019, 7.698], [3.506, 0.895, 5.396], [0.924, 6.164, 7.071], [7.426, 4.479, 6.453], [9.435, 8.549, 8.77], [9.466, 9.51, 16.335], [6.724, 0.712, 11.456], [1.912, 10.171, 7.001], [0.801, 6.593, 8.64], [9.848, 1.529, 6.404], [6.738, 7.45, 14.754], [0.943, 9.438, 11.872], [3.828, 8.836, 5.835], [8.224, 2.44, 10.215], [4.62, 3.964, 6.509], [2.323, 3.726, 15.823], [5.872, 6.58, 12.477], [10.517, 7.684, 9.614], [3.237, 8.404, 8.354], [9.113, 3.943, 15.75], [4.271, 7.926, 14.417], [1.572, 8.682, 15.577], [2.864, 0.938, 11.003], [7.57, 10.186, 7.653], [9.14, 1.341, 12.436], [2.565, 8.672, 6.88], [3.042, 4.059, 13.363], [9.697, 3.078, 6.81], [10.44, 5.522, 11.649], [5.82, 9.162, 12.736], [5.739, 7.801, 13.581], [2.15, 1.126, 6.279], [9.974, 0.565, 7.717], [9.91, 5.659, 6.687], [6.497, 2.114, 7.04], [4.839, 4.87, 9.454], [7.138, 0.727, 6.469], [8.235, 1.11, 11.108], [8.919, 4.444, 7.158], [8.658, 4.427, 8.777], [4.135, 9.626, 8.982], [9.318, 3.579, 9.97], [5.276, 9.386, 10.111], [0.478, 9.888, 15.891], [6.092, 4.233, 8.655], [4.774, 5.099, 15.176], [2.488, 2.455, 7.175], [8.942, 10.105, 8.535], [6.124, 3.7, 7.112], [1.508, 7.546, 6.397], [8.492, 1.073, 5.624], [9.886, 6.782, 10.81], [8.826, 0.016, 10.083], [1.957, 8.631, 12.786], [3.309, 4.565, 8.641], [6.03, 0.002, 5.524], [0.724, 1.404, 5.547], [4.938, 6.463, 9.815], [3.93, 2.86, 21.375], [5.68, 3.977, 21.656], [0.433, 5.387, 21.174], [5.673, 5.348, 23.125], [2.182, 4.265, 19.501], [7.605, 0.335, 19.066], [7.284, 5.45, 19.076], [7.433, 1.394, 22.766], [7.43, 0.137, 21.184], [3.238, 10.548, 14.598], [2.179, 0.098, 23.138], [5.647, 2.588, 17.273], [7.427, 8.111, 21.367], [5.723, 9.485, 19.54], [2.184, 9.483, 19.524], [1.139, 10.166, 17.378], [2.22, 8.317, 17.828], [3.885, 0.389, 19.044], [0.411, 5.839, 19.115], [2.17, 3.058, 17.785], [3.918, 5.388, 21.174], [9.196, 3.114, 17.596], [9.183, 3.976, 21.659], [9.176, 5.35, 23.126], [2.221, 1.57, 19.326], [3.648, 1.519, 17.239], [9.185, 0.098, 23.136], [5.68, 0.099, 23.139], [5.677, 9.229, 21.666], [3.96, 5.461, 19.088], [3.927, 0.136, 21.182], [2.302, 6.224, 14.732], [0.432, 2.861, 21.377], [3.923, 6.639, 22.76], [2.18, 3.978, 21.663], [0.405, 0.569, 19.097], [0.432, 0.138, 21.178], [0.426, 8.112, 21.37], [5.684, 2.541, 23.186], [2.172, 7.791, 23.189], [9.067, 4.242, 19.376], [5.532, 6.785, 19.339], [7.097, 4.081, 17.429], [3.931, 1.391, 22.766], [4.123, 3.975, 17.726], [9.002, 6.718, 19.149], [3.908, 6.96, 17.167], [2.183, 2.54, 23.193], [5.678, 7.788, 23.188], [5.691, 4.271, 19.633], [9.142, 1.591, 19.371], [7.425, 6.641, 22.755], [0.427, 7.391, 17.7], [7.423, 5.387, 21.17], [5.6, 8.212, 17.96], [9.178, 9.229, 21.662], [0.432, 1.39, 22.766], [9.979, 9.457, 12.622], [2.305, 6.772, 19.192], [8.919, 7.877, 17.438], [7.434, 2.862, 21.372], [9.173, 7.791, 23.187], [9.23, 9.531, 19.335], [0.507, 4.57, 17.586], [2.176, 9.229, 21.663], [3.926, 8.112, 21.376], [5.719, 1.466, 18.916], [3.992, 9.437, 17.611], [2.177, 5.349, 23.136], [9.181, 2.541, 23.193], [7.903, 1.482, 17.193], [0.426, 6.643, 22.76], [9.19, 6.643, 15.897], [7.388, 5.497, 15.554], [7.549, 0.116, 16.031], [3.359, 6.558, 12.071], [4.214, 0.951, 15.573], [4.652, 2.639, 15.174], [8.087, 0.04, 14.391], [5.859, 0.702, 16.087], [0.354, 5.717, 13.196], [2.241, 5.591, 12.984], [10.713, 0.418, 14.648], [7.074, 6.769, 17.405], [1.456, 5.047, 11.176], [7.254, 9.388, 17.424], [4.774, 4.46, 11.029], [3.838, 6.532, 15.451], [0.37, 5.322, 15.467], [1.849, 3.713, 10.134], [2.763, 8.969, 14.237], [0.386, 2.026, 17.558]]}, "run_times": ["melt and quench of 2 cells with the learned potential PET-MAD, 64 runs (164 atoms): 2,008 to 5,995 s each on 4 vCPUs (AMD EPYC, Intel Xeon).", "r²SCAN relaxation, 128 runs (164 atoms): 88 to 833 s each on 16 vCPUs (AMD EPYC, Intel Xeon).", "HSE06 single point, 4 runs (164 atoms): 411 to 614 s each on 16 vCPUs (AMD EPYC)."]}